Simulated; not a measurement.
{"formula": "Ba2Sc2O5", "space_group": "Pbam", "property": "surface energy and band edges", "of": {"face": "(0 1 0)", "termination": "O, with BaSc at 1.33 Å beneath it as cut"}, "method": {"name": "r²SCAN on a slab, with HSE06 for the band edges that are marked so", "program": "dft", "known_error": "In our tests on ten faces, ionisation energies were on average 0.4 eV off in HSE06 and 0.8 in r²SCAN, and up to 1.1 and 1.7 too low (MgO), and seven faces' affinities 0.3 and 0.4 eV off on average, and up to 0.9 and 1.2; the surface energy is untested."}, "notes": ["The band edges are the crystal's own, and leave out the face's states in the gap.", "The cut parts a slightly buckled plane of atoms, and a face that ends in the whole plane can have very different values.", "The cut breaks 25.2 Ba–O (2.95 to 3.26 Å) and 8.4 Sc–O (1.96 Å) bonds per nm², for the two new faces together.", "The slab is bare and stoichiometric. A learned potential (PET-OMat) chose its cut and starting positions, from which r²SCAN relaxed it, with its middle held. A reconstruction may have been missed.", "The remaining notes are on the crystal's structure and ground state.", "The gap in r²SCAN is typically 20 to 30% too narrow, by our tests."], "caution": "Some of these results are doubtful; see the notes after them.", "structure": {"cell": {"a": 5.967, "b": 11.808, "c": 3.996}, "sites": [["Ba", "4g", 0.2344, 0.1264, 0], ["Sc", "4h", 0.2364, 0.8674, 0.5], ["O", "2b", 0, 0, 0.5], ["O", "4g", 0.1928, 0.4013, 0], ["O", "4h", 0.0202, 0.742, 0.5]], "relaxed_in": "r²SCAN", "starting_structure": "a calculated one from the Materials Project", "slab": {"atoms": 36, "thickness_A": 23.6, "surface_cell": {"a": 4.0, "b": 5.97, "gamma": 90.0}}}, "values": {"surface_energy_J_per_m2": 0.63, "ionisation_energy_eV": 3.93, "electron_affinity_eV": 0.79, "ionisation_energy_hse06_eV": 4.53, "electron_affinity_hse06_eV": 0.36, "gap_at_face_eV": 2.84, "empty_surface_states_below_conduction_bottom_eV": 0.3, "tensile_surface_stress_averaged_over_directions_N_per_m": -0.6, "outer_atoms_move_out_from_slab_middle_A": {"O": -2.56}}, "ground_state": {"method": "r²SCAN", "program": "dft", "energy_above_hull_meV_per_atom": 18, "magnetic_order": "none"}, "notes_on_the_results": {"notes": ["Relaxing moves O atoms by up to 2.6 Å, so the values are of a face that has rearranged, and may no longer end as it was cut.", "The surface energy isn't converged with thickness: a thinner slab gives 0.78 J/m².", "The lowest of the face's empty states lies only 1.09 eV under the vacuum level, and so may reach well outside the face.", "The surface stress isn't converged with thickness: a thinner slab gives 0.1 N/m."]}, "run_times": {"this_property": ["The learned potential PET-OMat, first guess at the structure, which DFT may not use (18 atoms): 12 s on 4 vCPUs (AMD EPYC).", "The learned potential PET-OMat, screening and relaxations of candidate slabs, 3 runs (at most 128 atoms): from 54 s (1 face) to 4.6 min (12 faces) on 16 vCPUs, summing to 6.5 min.", "r²SCAN relaxation in a fixed cell (18 atoms, 15 k-points, cell with vacuum, 6 steps): 30 s on 4 vCPUs (AMD EPYC).", "r²SCAN relaxation in a fixed cell, 5 runs (cell with vacuum): from 28 s (36 atoms, 10 k-points, 5 steps) to 51 s (54 atoms, 10 k-points, 6 steps) on 16 vCPUs (AMD EPYC), summing to 3.4 min.", "r²SCAN single point, 8 runs: from 13 s (18 atoms, 72 k-points) to 93 s (36 atoms, 12 k-points, cell with vacuum) on 4 vCPUs (AMD EPYC), summing to 4.6 min.", "r²SCAN single point, 4 runs (cell with vacuum): from 20 s (36 atoms, 12 k-points) to 44 s (54 atoms, 12 k-points) on 16 vCPUs (AMD EPYC), summing to 2.2 min.", "r²SCAN single point with band energies, 3 runs (cell with vacuum): from 54 s to 91 s (both of those: 54 atoms, 12 k-points, bands at 21 k-points) on 16 vCPUs (AMD EPYC), summing to 3.6 min.", "r²SCAN single point with band energies, 2 runs (18 atoms, 30 k-points, bands at 1 k-point): 9 s each on 4 vCPUs (AMD EPYC).", "HSE06 single point with band energies (18 atoms, 30 k-points, bands at 3 k-points): 27 s on 16 vCPUs (AMD EPYC).", "HSE06 single point, 3 runs (cell with vacuum): from 2.4 min (18 atoms, 12 k-points) to 13 min (36 atoms, 8 k-points) on 16 vCPUs (AMD EPYC), summing to 21 min.", "Together these used 10 vCPU-hours.", "These runs were for 3 cuts of its faces together."]}}